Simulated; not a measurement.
{"formula": "SmCuGa3", "space_group": "I4mm", "property": "plasma frequency and Fermi velocity", "method": {"name": "r²SCAN", "program": "Our DFT code and BoltzTraP2 26.3.1", "known_error": "In our tests on 28 metals, its plasma frequencies missed the measured ones by 13% in the median and were mostly too high, most of all in the magnets Fe and FeSn, at 1.7 and 2.6 times the measured."}, "notes": ["BoltzTraP2 interpolated the bands from 210 irreducible k-points. The sums over the Fermi surface are at 300 K, without spin–orbit coupling. The plasma frequency is Drude's, unscreened. All electrons are taken to have one mean free path λ, which isn't calculated. Correlations that make electrons heavier are left out.", "The remaining notes are on the crystal's structure and ground state.", "Sm is calculated as trivalent, with its 4f electrons held in the core, so their moment and levels are left out. Its PAW file is pslibrary's, regenerated with an added f projector that was set by agreement with VASP."], "caution": "The crystal's structure or ground state is in some doubt; see the notes after the results.", "structure": {"cell": {"a": 4.15, "c": 10.444}, "sites": [["Sm", "2a", 0, 0, 0], ["Cu", "2a", 0, 0, 0.3665], ["Ga", "2a", 0, 0, 0.5917], ["Ga", "4b", 0, 0.5, 0.2474]], "relaxed_in": "r²SCAN", "starting_structure": "a measured one from the Crystallography Open Database"}, "values": {"plasma_frequency_eV": 4.94, "rms_fermi_velocity_1e5_m_per_s": 8.13, "resistivity_times_mean_free_path_1e-16_ohm_m2": 18.0, "lowest_plasma_frequency_eV": 4.05, "highest_plasma_frequency_eV": 5.33, "resistivity_times_mean_free_path_along_best_axis_1e-16_ohm_m2": 16.5, "resistivity_times_mean_free_path_along_worst_axis_1e-16_ohm_m2": 22.1}, "ground_state": {"method": "r²SCAN", "program": "our DFT code", "energy_above_hull_meV_per_atom": 0, "magnetic_order_without_4f_moments": "none"}, "notes_on_the_results": {"notes": ["The plasma frequency is 5.33 eV in the ab plane and 4.05 along c, with a root mean square of 4.94. On their own k-mesh, these sums have 0.25 states per eV and atom at the Fermi level.", "The resistivity times λ is 16.5 × 10⁻¹⁶ Ω m² in the ab plane and 22.1 along c, with a harmonic mean of 18.0.", "The remaining notes are on the crystal's structure and ground state.", "Learned potentials relaxed some other structures of this formula and put them higher, and DFT didn't calculate them, so one may still be lower."]}, "run_times": {"this_property": ["Our DFT code, r²SCAN single point with band energies, 3 runs (5 atoms, 512 k-points): from 16 s (bands at 89 k-points) to 22 s (bands at 320 k-points) on 4 vCPUs (AMD EPYC), summing to 59 s.", "BoltzTraP2, band interpolation and Boltzmann transport, 2 runs (5 atoms, 3 bands): 8 s (89 irreducible k-points) and 9 s (210 irreducible k-points) on 4 vCPUs (Intel Xeon).", "Together these used 5.1 vCPU-minutes."]}}